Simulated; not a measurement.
{"formula": "AgBi(SeO4)2", "space_group": "I-4", "property": "effective masses", "method": {"name": "r²SCAN without spin–orbit coupling or phonons, as the bare bands' conductivity masses, averaged over each edge's carriers at 300 K", "program": "The DFT code and BoltzTraP2 26.3.1"}, "notes": ["A carrier's mass is the harmonic mean over directions.", "The distance to the next band is the least at one k-point, among the states within 0.1 eV of the edge.", "Spin–orbit coupling on its heavy atoms can change the masses markedly.", "Coordinates of k are in the reciprocal axes of the conventional cell.", "The remaining notes are on the crystal's structure and ground state.", "r²SCAN puts Cu's and Ag's filled d levels too high, so such a compound's gap is typically 0.8 to 1.5 eV too narrow, and can close.", "With spin–orbit coupling a gap in r²SCAN is usually too narrow, so it needn't be nearer the real one than the gap without."], "caution": "Some of these results are doubtful; see the notes after them.", "structure": {"cell": {"a": 5.12, "c": 11.748}, "sites": [["Ag", "2a", 0, 0, 0], ["Bi", "2c", 0, 0.5, 0.25], ["Se", "2b", 0, 0, 0.5], ["Se", "2d", 0, 0.5, 0.75], ["O", "8g", 0.1276, 0.2372, 0.4216], ["O", "8g", 0.1349, 0.7391, 0.8247]], "relaxed_in": "r²SCAN", "starting_structure": "a calculated one, made by putting other elements into a structure from the Materials Project or the Crystallography Open Database and relaxing it with the learned potential PET-OMat"}, "values": {"electron_mass_mₑ": 0.66, "electron_masses_by_direction_mₑ": {"in the ab plane": 0.82, "along c": 0.47}, "electron_density_of_states_mass_mₑ": 0.66, "effective_density_of_conduction_states_at_300_K_per_cm3": 1.4e+19, "conduction_bottom_at": "zone-boundary point k = (0, 0, 1)", "distance_to_the_next_conduction_band_eV": 1.36, "hole_mass_mₑ": 3.6, "hole_masses_by_direction_mₑ": {"in the ab plane": 2.5, "along c": 27}, "hole_density_of_states_mass_mₑ": 9.0, "effective_density_of_valence_states_at_300_K_per_cm3": 6.7e+20, "valence_top_at": "near k = (0.07, 0.47, 0.01)", "distance_to_the_next_valence_band_eV": 0.29}, "ground_state": {"method": "r²SCAN", "program": "dft", "energy_above_hull_meV_per_atom": 0, "magnetic_order": "none"}, "notes_on_the_results": {"on_the_method": {"known_error": "We have no test on bands as narrow as its holes', whose masses depend strongly on the functional, and whose real carriers often hop as small polarons."}}, "run_times": {"this_property": ["r²SCAN single point with band energies, 2 runs (12 atoms, 75 k-points): 10 s (bands at 1 k-point) and 15 s (bands at 67 k-points) on 4 vCPUs (AMD EPYC).", "r²SCAN single point with band energies, 4 runs (12 atoms, 75 k-points): from 13 s (bands at 320 k-points) to 24 s (bands at 282 k-points) on 16 vCPUs (AMD EPYC), summing to 75 s.", "BoltzTraP2, band interpolation and Boltzmann transport (12 atoms, 5 bands, 499 irreducible k-points): 9 s on 4 vCPUs (AMD EPYC).", "Together these used 22 vCPU-minutes."]}}